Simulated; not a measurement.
{"formula": "Ca2Cu2HfS5", "space_group": "C2/m", "property": "lattice thermal conductivity", "of": {"temperature_K": 300}, "method": {"name": "the phonons' Boltzmann equation with three-phonon, four-phonon and isotope scattering, and wave-like tunnelling between branches, on forces from r²SCAN", "program": "The DFT code, phono3py 4.13 and FourPhonon 1.3, with our own scripts for the force constants", "known_error": "In our test of r²SCAN near 300 K on 7 crystals with such strongly damped phonons, it was typically a factor of 1.4 from the measured value, and mostly too low."}, "notes": ["The crystal is taken as perfectly ordered, and any mixing of its elements on one kind of site, as in a solid solution, would usually lower the conductivity, and greatly if their masses differ widely.", "The conductivity is a mean over directions, for the perfect lattice as it is at 0 K, whether or not that survives to this temperature.", "The force constants were fitted to the forces in 142 randomly displaced supercells, with Born charges found by perturbation theory with r²SCAN.", "The strongest bonds set the cubic forces' share, which says little of a loosely held atom.", "The carriers' medians are weighted by the heat that each mode carries, and that of the free path needn't be the product of the other two. These medians follow whichever modes still carry the heat, so more scattering can raise them.", "The carriers' speed along a direction is only its part that way, and the figures that name no direction are of the mean.", "Branches are counted from the lowest at each wavevector.", "The phonons' mesh has 1,050 wavevectors, and a listed mode's share of the heat is that of all its equivalent wavevectors together. The modes nearest Γ also stand for the longer waves that the mesh misses, so their shares, and those of the lowest frequencies, depend on the mesh.", "Tunnelling between branches is in the conductivity, and is left out of the shares of the heat and of the medians.", "An element's sites are numbered in the order in which the structure lists them.", "Wavevectors q are in the reciprocal axes of the conventional cell.", "The values leave out spin–orbit coupling.", "The remaining notes are on the crystal's structure and ground state.", "r²SCAN puts Cu's and Ag's filled d levels too high, so such a compound's gap is typically 0.6 to 1.1 eV too narrow, and can close."], "caution": "Some of these results are doubtful; see the notes after them.", "values": {"conductivity_W_per_m_K": 1.7, "conductivity_by_axis_W_per_m_K": {"a": 1.3, "b": 2.8, "c": 1.2}, "principal_conductivities_W_per_m_K": [0.99, 1.3, 2.8], "isotopically_pure_conductivity_W_per_m_K": 1.7, "conductivity_in_100_nm_grains_W_per_m_K": 1.4, "conductivity_by_axis_within_one_100_nm_grain_W_per_m_K": {"a": 0.96, "b": 2.3, "c": 0.9}, "frequency_below_which_heat_is_carried_in_100_nm_grains_cm-1": {"50%": 54, "90%": 151}, "percent_of_heat_by_the_lowest_three_branches_in_100_nm_grains": 64, "lattice_thermal_diffusivity_mm2_per_s": 0.86, "isochoric_heat_capacity_MJ_per_m3_K": 1.98, "heat_carriers": {"median_free_path_nm": 15, "median_speed_km_per_s": 2.3, "median_lifetime_ps": 6.4, "percent_of_heat_capacity_that_carries_half_the_heat": 0.78}, "heat_carriers_along_the_best_direction": {"median_speed_km_per_s": 1.8, "median_lifetime_ps": 4.4, "percent_of_heat_capacity_that_carries_half_the_heat": 1.2}, "heat_carriers_along_the_worst_direction": {"median_speed_km_per_s": 1.5, "median_lifetime_ps": 8.3, "percent_of_heat_capacity_that_carries_half_the_heat": 0.24}, "frequency_below_which_heat_is_carried_cm-1": {"50%": 44, "90%": 126}, "percent_of_heat_by_frequency_cm-1": {"0 to 40": 43, "40 to 60": 23, "60 to 80": 13, "80 to 100": 7, "100 to 120": 3, "120 to 140": 2, "140 to 160": 1, "160 to 180": 1, "180 to 200": 1, "over 200": 5}, "percent_of_heat_by_branch": {"1": 20, "2": 28, "3": 25, "4": 4, "5": 3, "6": 2, "7 to 30": 18}, "modes_that_carry_the_most_heat": [{"branch": 3, "at": "q = (1/5, 0, −1/7)", "equivalent_wavevectors": 2, "frequency_cm-1": 29, "speed_km_per_s": 4.6, "lifetime_ps": 32, "percent_of_heat": 3.5}, {"branch": 3, "at": "q = (0, 1/15, 0)", "equivalent_wavevectors": 2, "frequency_cm-1": 33, "speed_km_per_s": 5.4, "lifetime_ps": 20, "percent_of_heat": 3.2}, {"branch": 3, "at": "q = (0, 0, 1/7)", "equivalent_wavevectors": 2, "frequency_cm-1": 25, "speed_km_per_s": 4.3, "lifetime_ps": 30, "percent_of_heat": 2.8}, {"branch": 2, "at": "q = (1/5, 1/15, −1/7)", "equivalent_wavevectors": 4, "frequency_cm-1": 25, "speed_km_per_s": 2.9, "lifetime_ps": 35, "percent_of_heat": 2.5}, {"branch": 3, "at": "q = (0, 1/15, 1/7)", "equivalent_wavevectors": 4, "frequency_cm-1": 38, "speed_km_per_s": 4.4, "lifetime_ps": 14, "percent_of_heat": 2.4}, {"branch": 2, "at": "q = (1/5, 1/15, 0)", "equivalent_wavevectors": 4, "frequency_cm-1": 24, "speed_km_per_s": 2.8, "lifetime_ps": 29, "percent_of_heat": 2.1}, {"branch": 3, "at": "q = (1/5, 1/15, −1/7)", "equivalent_wavevectors": 4, "frequency_cm-1": 41, "speed_km_per_s": 4.5, "lifetime_ps": 9.8, "percent_of_heat": 1.8}, {"branch": 3, "at": "q = (1/5, 0, 0)", "equivalent_wavevectors": 2, "frequency_cm-1": 27, "speed_km_per_s": 4.5, "lifetime_ps": 17, "percent_of_heat": 1.7}], "heat_capacity_weighted_anharmonic_linewidth_percent_of_frequency": 4.7, "cubic_forces_at_classical_thermal_displacements_percent_of_harmonic": 22, "four_phonon_percent_of_heat_carrying_phonons_scattering": 12, "tunnelling_percent_of_conductivity": 14}, "structure": {"cell": {"a": 12.538, "b": 3.761, "c": 9.156, "beta": 116.61}, "sites": [["Ca", "4i", 0.1669, 0, 0.7069], ["Cu", "4i", 0.4364, 0, 0.7011], ["Hf", "2a", 0, 0, 0], ["S", "2d", 0, 0.5, 0.5], ["S", "4i", 0.1654, 0, 0.2931], ["S", "4i", 0.3837, 0, 0.0624]], "relaxed_in": "r²SCAN", "starting_structure": "a calculated one, made by putting other elements into a structure from the Materials Project or the Crystallography Open Database and relaxing it with the learned potential PET-OMat"}, "ground_state": {"method": "r²SCAN", "program": "dft", "energy_above_hull_meV_per_atom": 18, "magnetic_order": "none"}, "notes_on_the_results": {"notes": ["The direction of the lowest principal value lies 27° from the normal to a and b.", "The conductivity would be 13% higher without four-phonon scattering, and 3% lower in the relaxation-time approximation.", "Our own correction for the longest sound waves, which phono3py's mesh samples poorly, gives 12% of the conductivity.", "The grains' walls are taken to scatter every phonon. The conductivity in grains includes 0.24 W/(m K) of tunnelling, which was calculated again with the walls' scattering added to the modes' widths. The values by axis within one grain include tunnelling.", "Tunnelling isn't calculated again for the mean values without four-phonon scattering and with one isotope of each element, but is held at 0.24 W/(m K).", "By the fitted force constants, the lowest optical mode at Γ is 52 cm⁻¹, moving the atoms mostly along b, with 55% of its kinetic energy on Hf, 28% on Cu and 10% on S; and the lowest mode of the waves that double the cell, at q = (0, 0, 1/2), is 35 cm⁻¹, moving the atoms mostly along b, with 74% of its kinetic energy on Hf and 18% on S (14% on S3). Under 40 cm⁻¹ the fit can be off by tens of cm⁻¹, and can hide a weak instability. A mode can be low because its atoms are heavy, so these shares needn't show which atom is held most loosely.", "At 300 K its phonons are strongly damped. Heat then also shifts their frequencies, which is left out, and can change the value by a third or more.", "A separate calculation of its harmonic spectrum, by frozen waves, found no imaginary mode at its own wavevectors."]}, "run_times": {"this_property": ["Drawing of randomly displaced supercells: 1 s on 4 vCPUs (AMD EPYC).", "r²SCAN single point, 146 runs: from 13 s (30 atoms, 3×3×3 k-mesh) to 68 s (50 atoms, 42 k-points) on 16 vCPUs, summing to 59 min.", "r²SCAN DFPT permittivity and Born charges with their ground state (10 atoms, 216 k-points, further k-points of its own for the field's response): 61 s on 16 vCPUs (AMD EPYC).", "phono3py and FourPhonon, phonon Boltzmann transport with three-phonon scattering and randomly sampled four-phonon processes, after a fit of force constants to given forces (10 atoms, 1,050 three-phonon q-points): 5.5 min on 16 vCPUs (Intel Xeon).", "Together these used 17 vCPU-hours."]}}